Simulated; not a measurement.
{"formula": "La2Al3Ge", "space_group": "Pmm2", "property": "Bader charges", "method": {"name": "r²SCAN, with Bader's analysis of the density", "program": "our DFT code", "known_error": "In our tests on over 100 crystals, our DFT code's and VASP's mean charges of an element differed by 0.01 e in the median, and by about 0.3 e at most, in perchlorates, where our DFT code's match a calculation with all the electrons."}, "notes": ["Sites are numbered by element in the order of the structure's list, and are given only where an element's atoms differ by 0.05 e or more.", "A Bader charge is not an oxidation state: in a salt it's usually smaller, and in an alloy it also counts how the atoms share the space.", "Our own script averages the atoms' charges, and gives any maximum of the density on a bond between two like atoms of a non-metal or metalloid to those atoms.", "Electrons between the atoms, as in an electride, count as an atom's unless the density has a maximum there."], "caution": "The crystal's structure or ground state is in some doubt; see the notes after the results.", "values": {"mean_charges_e": {"La": 1.37, "Al": -0.17, "Ge": -2.22}, "charges_of_unlike_sites_e": {"Al1": -0.01, "Al2": 0.25, "Al3": -0.75}, "mean_basin_volumes_Å3": {"La": 24.7, "Al": 21.8, "Ge": 33.0}}, "structure": {"cell": {"a": 4.371, "b": 4.468, "c": 7.57}, "sites": [["La", "1a", 0, 0, 0], ["La", "1c", 0.5, 0, 0.4888], ["Al", "1b", 0, 0.5, 0.3279], ["Al", "1b", 0, 0.5, 0.6637], ["Al", "1d", 0.5, 0.5, 0.8292], ["Ge", "1d", 0.5, 0.5, 0.1592]], "relaxed_in": "r²SCAN", "starting_structure": "a calculated one from the Alexandria database"}, "ground_state": {"method": "r²SCAN", "program": "our DFT code", "energy_above_hull_meV_per_atom": 2, "magnetic_order": "none"}, "notes_on_the_results": {"notes": ["The remaining notes are on the crystal's structure and ground state.", "Learned potentials relaxed some other structures of this formula and put them higher, and DFT didn't calculate them, so one may still be lower."]}, "run_times": {"this_property": ["Our DFT code, r²SCAN single point with Bader charges (6 atoms, 630 k-points): 26 s on 4 vCPUs (AMD EPYC)."]}}